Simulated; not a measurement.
{"formula": "Cu2SiSe2S", "space_group": "Cmc2_1", "property": "lattice thermal conductivity", "of": {"temperature_K": 300}, "method": {"name": "the phonons' Boltzmann equation with three-phonon, four-phonon and isotope scattering, and wave-like tunnelling between branches, on forces from r²SCAN", "program": "The DFT code, phono3py 4.13 and FourPhonon 1.3, with our own scripts for the force constants", "known_error": "In our test of r²SCAN near 300 K on 44 crystals that are bonded in three dimensions, it lay typically 13% above single crystals' measured values and 50% above polycrystals', and one in ten was off by a factor of 2."}, "notes": ["Se and S are ordered here on sites with like surroundings, over which a real sample may mix them at random. The conductivity is the ordered model's. Scattering by disorder is left out, so the disordered alloy's may be several times lower, above all where it mixes unlike masses.", "The conductivity is a mean over directions, for the perfect lattice as it is at 0 K, whether or not that survives to this temperature.", "The force constants were fitted to the forces in 118 randomly displaced supercells, with Born charges found by perturbation theory with r²SCAN.", "The strongest bonds set the cubic forces' share, which says little of a loosely held atom.", "The carriers' medians are weighted by the heat that each mode carries, and that of the free path needn't be the product of the other two. These medians follow whichever modes still carry the heat, so more scattering can raise them.", "Branches are counted from the lowest at each wavevector.", "The phonons' mesh has 810 wavevectors, and a listed mode's share of the heat is that of all its equivalent wavevectors together. The modes nearest Γ also stand for the longer waves that the mesh misses, so their shares, and those of the lowest frequencies, depend on the mesh.", "Tunnelling between branches is in the conductivity, and is left out of the shares of the heat and of the medians.", "The grains' walls are taken to scatter every phonon. The values by axis within one grain have the bulk crystal's tunnelling.", "Wavevectors q are in the reciprocal axes of the conventional cell.", "The remaining notes are on the crystal's structure and ground state.", "r²SCAN puts Cu's and Ag's filled d levels too high, so such a compound's gap is typically 0.6 to 1.1 eV too narrow, and can close."], "caution": "The crystal's structure or ground state is in some doubt; see the notes after the results.", "values": {"conductivity_W_per_m_K": 4.2, "conductivity_by_axis_W_per_m_K": {"a": 4.0, "b": 4.0, "c": 4.7}, "isotopically_pure_conductivity_W_per_m_K": 4.3, "conductivity_in_100_nm_grains_W_per_m_K": 1.7, "conductivity_by_axis_within_one_100_nm_grain_W_per_m_K": {"a": 1.5, "b": 1.6, "c": 1.9}, "frequency_below_which_heat_is_carried_in_100_nm_grains_cm-1": {"50%": 41, "90%": 90}, "percent_of_heat_by_the_lowest_three_branches_in_100_nm_grains": 78, "lattice_thermal_diffusivity_mm2_per_s": 2.2, "isochoric_heat_capacity_MJ_per_m3_K": 1.93, "heat_carriers": {"median_free_path_nm": 190, "median_speed_km_per_s": 2.4, "median_lifetime_ps": 65, "percent_of_heat_capacity_that_carries_half_the_heat": 0.2}, "frequency_below_which_heat_is_carried_cm-1": {"50%": 29, "90%": 58}, "percent_of_heat_by_frequency_cm-1": {"0 to 20": 26, "20 to 30": 25, "30 to 40": 22, "40 to 50": 14, "50 to 60": 4, "60 to 70": 3, "70 to 80": 2, "over 80": 4}, "percent_of_heat_by_branch": {"1": 34, "2": 35, "3": 22, "4": 1, "5": 2, "6": 1, "7 to 36": 5}, "modes_that_carry_the_most_heat": [{"branch": 3, "at": "q = (0, 0, 1/9)", "equivalent_wavevectors": 2, "frequency_cm-1": 33, "speed_km_per_s": 5.3, "lifetime_ps": 100, "percent_of_heat": 5.7}, {"branch": 1, "at": "q = (1/5, 0, 0)", "equivalent_wavevectors": 2, "frequency_cm-1": 14, "speed_km_per_s": 2.4, "lifetime_ps": 350, "percent_of_heat": 4.1}, {"branch": 2, "at": "q = (1/5, 0, 0)", "equivalent_wavevectors": 2, "frequency_cm-1": 15, "speed_km_per_s": 2.5, "lifetime_ps": 320, "percent_of_heat": 3.9}, {"branch": 2, "at": "q = (0, 1/9, 0)", "equivalent_wavevectors": 2, "frequency_cm-1": 14, "speed_km_per_s": 2.5, "lifetime_ps": 320, "percent_of_heat": 3.6}, {"branch": 2, "at": "q = (0, 0, 1/9)", "equivalent_wavevectors": 2, "frequency_cm-1": 15, "speed_km_per_s": 2.4, "lifetime_ps": 300, "percent_of_heat": 3.5}, {"branch": 3, "at": "q = (0, 1/9, 0)", "equivalent_wavevectors": 2, "frequency_cm-1": 28, "speed_km_per_s": 4.8, "lifetime_ps": 78, "percent_of_heat": 3.4}, {"branch": 2, "at": "q = (1/5, 1/9, 1/9)", "equivalent_wavevectors": 8, "frequency_cm-1": 29, "speed_km_per_s": 2.8, "lifetime_ps": 73, "percent_of_heat": 3.3}, {"branch": 1, "at": "q = (0, 1/9, 1/9)", "equivalent_wavevectors": 4, "frequency_cm-1": 20, "speed_km_per_s": 2.4, "lifetime_ps": 150, "percent_of_heat": 3.0}], "heat_capacity_weighted_anharmonic_linewidth_percent_of_frequency": 3.2, "cubic_forces_at_classical_thermal_displacements_percent_of_harmonic": 22, "four_phonon_percent_of_heat_carrying_phonons_scattering": 13, "tunnelling_percent_of_conductivity": 3}, "structure": {"cell": {"a": 11.426, "b": 6.575, "c": 6.225}, "sites": [["Cu", "8b", 0.1508, 0.1731, 0], ["Si", "4a", 0, 0.3394, 0.4855], ["Se", "8b", 0.1636, 0.1768, 0.3826], ["S", "4a", 0, 0.3485, 0.8521]], "relaxed_in": "r²SCAN", "starting_structure": "a calculated one, made by putting other elements into a structure from the Materials Project or the Crystallography Open Database and relaxing it with the learned potential PET-OMat"}, "ground_state": {"method": "r²SCAN", "program": "dft", "energy_above_hull_meV_per_atom": 32, "magnetic_order": "none"}, "notes_on_the_results": {"notes": ["The conductivity would be 15% higher without four-phonon scattering, and unchanged in the relaxation-time approximation.", "Our own correction for the longest sound waves, which phono3py's mesh samples poorly, gives 22% of the conductivity.", "Tunnelling isn't calculated again for the mean values without four-phonon scattering, with one isotope of each element and in grains, but is held at 0.11 W/(m K).", "By the fitted force constants, the lowest optical mode at Γ is 57 cm⁻¹, moving the atoms mostly along a, with 60% of its kinetic energy on Cu and 33% on Se; and the lowest mode of the waves that double the cell, at q = (0, 0, 1/2), is 49 cm⁻¹, moving the atoms mostly along b, with 49% of its kinetic energy on Cu and 43% on Se.", "A separate calculation of its harmonic spectrum, by frozen waves, found no imaginary mode at its own wavevectors.", "The remaining notes are on the crystal's structure and ground state.", "Another structure of this formula, one from our own calculations in space group Cc, lies 22 meV per atom below the crystal."]}, "run_times": {"this_property": ["Drawing of randomly displaced supercells: 2 s on 4 vCPUs (AMD EPYC).", "r²SCAN single point, 7 runs: from 11 s (36 atoms, 12 k-points) to 27 s (60 atoms, 12 k-points) on 16 vCPUs, summing to 2.5 min.", "r²SCAN single point, 115 runs: from 20 s (48 atoms, 6 k-points) to 3.4 min (60 atoms, 2×2×2 k-mesh) on 4 vCPUs, summing to 1.8 h.", "r²SCAN DFPT permittivity and Born charges with their ground state (12 atoms, 96 k-points, 392-point k-mesh for the density and further k-points of its own for the field's response): 2.0 min on 16 vCPUs (AMD EPYC).", "phono3py and FourPhonon, phonon Boltzmann transport with three-phonon scattering and randomly sampled four-phonon processes, after a fit of force constants to given forces (12 atoms, 810 three-phonon q-points): 3.9 min on 16 vCPUs (AMD EPYC).", "Together these used 9.4 vCPU-hours."]}}